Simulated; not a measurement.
{"formula": "Mg2PbBi2", "space_group": "P-3m1", "property": "spin–orbit splittings at the band edges", "method": {"name": "r²SCAN with spin–orbit coupling", "program": "dft", "known_error": "In our tests on 11 semiconductors with no atom heavier than tellurium, r²SCAN's split-off energies were typically 5% under the measured ones (in Carrier and Wei, arXiv:cond-mat/0403409), while its gaps are usually too narrow, and its spin splittings have had only one test against measurement (Sakano et al., arXiv:1205.3005)."}, "notes": ["The bands, and so the gap, were made self-consistent with spin–orbit coupling, with no atom moved.", "The remaining notes are on the crystal's structure and ground state.", "Without spin–orbit coupling, the gap in r²SCAN+rVV10 of a compound of Pb, Bi or Po can be far wider than the real one, as it is in PbTe and Bi₂Te₃.", "With spin–orbit coupling a gap in r²SCAN+rVV10 is usually too narrow, so it needn't be nearer the real one than the gap without."], "values": {"r²SCAN_gap_without_the_coupling_eV": 0.63, "r²SCAN_gap_with_the_coupling_eV": 0.0}, "structure": {"cell": {"a": 4.805, "c": 7.684}, "sites": [["Mg", "2d", "1/3", "2/3", 0.3697], ["Pb", "1a", 0, 0, 0], ["Bi", "2d", "1/3", "2/3", 0.756]], "relaxed_in": "r²SCAN+rVV10", "starting_structure": "a calculated one, made by putting other elements into a structure from the Materials Project or the Crystallography Open Database and relaxing it with the learned potential PET-OMat"}, "ground_state": {"method": "r²SCAN+rVV10", "program": "dft", "energy_above_hull_meV_per_atom": 0, "magnetic_order": "none"}, "notes_on_the_results": {"notes": ["With the coupling any gap is under 0.05 eV in this functional, so there are no band edges to tell of."]}, "run_times": {"this_property": ["r²SCAN single point, 2 runs (5 atoms): 3 s (75 k-points) and 9 s (288 k-points) on 4 vCPUs.", "r²SCAN single point with band energies, 2 runs (5 atoms, 196 k-points): 10 s (bands at 19 k-points) and 14 s (bands at 125 k-points) on 4 vCPUs (Intel Xeon).", "r²SCAN+SOC single point with band energies (5 atoms, 144 k-points, with a search for the band edges over many further k-points): 15 s on 16 vCPUs (Intel Xeon).", "Together these used 6.4 vCPU-minutes."]}}